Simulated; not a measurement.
{"film": "amorphous In–W oxide (In:W = 14:1)", "atoms_in_a_cell": {"In": 56, "W": 4, "O": 96}, "method": "Plane-wave PAW calculations in our DFT code, on periodic amorphous cells of 52 to 72 metal atoms, which a learned potential quenched and r²SCAN relaxed. The other methods are single points there, and the nuclei are at rest. DD-PBE0 has 1/ε∞ of exact exchange, and HISS is a double range-separated hybrid. DD-RSH-CAM has Thomas and Fermi's range here, counting any filled outer d shells, which isn't fitted to ε(q) as the published method's is. In the gaps that share is 0.24 and that range 1.27 Å⁻¹, while for ε∞ DD-PBE0's share is 1.11 over r²SCAN's ε∞ of the cell. The structures are from the one k-point (¼, ¼, ¼), and the levels and masses from a 2×2×2 mesh that includes Γ. Permittivities are by perturbation theory, with the field on a shifted 2×2×2 mesh in r²SCAN, and at that one k-point in DD-PBE0, which lowered a hybrid's ε∞ by 1% in a cell of InGaZnO₄. The middle of the smooth cutoff is at 540 eV, or 510 in the hybrids and 570 in TASK, and the ageing's trials were at 330.", "film's_making": "The film is modelled by 6 cubic and periodic cells of 156 atoms, with no surface and no hydrogen of their own. They're fully oxidised (In at +3, W at +6), so no cation dopes them, and they have no carriers. A learned potential cooled each from a melt, at 30 K/ps from 1,900 to 700 K, at no pressure. Its cations began mixed at random, and cells so small can't show whether they would separate. 1 more of this film's cells was dropped for beginning to crystallise. r²SCAN relaxed the cells to zero pressure, though a cube keeps a shear stress, mostly of 1 to 2 GPa, and aged them: it put a vacancy (neutral, and +2) or a proton at each O, or a hydride beside each metal atom, relaxed, undid that and relaxed again, and kept forms that were over 0.04 eV lower with no O–O or metal–metal bond. A wider search can still find lower ones. A sputtered or ALD film isn't made so, and its structure may differ.", "definitions": "The gap is from the highest filled level to the lowest empty one. The former is a localised tail state, so it isn't a Tauc gap. An edge's zero is the electrostatic potential within 0.5 Å of the O nuclei, less the free atom's, as a mean. It depends on the PAW datasets, so only changes between films in one method mean anything. Those aren't band offsets, since the zero moves with O's neighbours, as a core level does. The mass is the mean of three at the conduction band's minimum, with no carriers. The ions' part is harmonic and at fixed strain, and one soft mode can raise it greatly, so a film's is its cells' median. A metal atom is bonded to each O within 2.65 Å for In and 2.55 Å for W. The number of atoms that a state is spread over is the inverse of the sum of their shares' squares. Bragg strength is the mean of the three largest |⟨exp(ik·r)⟩|², and crystal-like atoms are counted by Steinhardt's q₆, each for the more ordered of the cations and the anions. A cell that passed 0.35 or 25% was dropped.", "known_errors": "The following tests are of the same methods in amorphous In–Ga–Zn oxides, and not in this film. In one cell of InGaZnO₄, Γ alone gave gaps within 0.05 eV (1.1%) of this mesh's in r²SCAN, TASK, HSE06, PBE0, DD-RSH-CAM and G₀W₀, and finer meshes raised r²SCAN's ε∞ by 0.4%. G₀W₀'s gap there, at Γ, was 21% wider from HSE06 than from r²SCAN. Before any ageing, eight cells of InGaZnO₄ that were three times as large had mean gaps at Γ 11 ± 4% narrower in r²SCAN and 7 ± 2% in HSE06 than eight of 168 atoms (with standard errors). So the gap isn't converged in size, probably since a larger cell holds a deeper tail state. In r²SCAN those cells were 1.3 ± 0.8% denser, and their mean bonds 0.1 to 0.2% longer. For ten cells drawn at random across the films, r²SCAN in VASP (at 600 eV, with its own PAW datasets) gave gaps at Γ 1.2 to 2.7% narrower than our DFT code's, and pressures of 0.8 to 1.1 GPa, which our DFT code's stiffnesses turn into 0.8 to 1.2% more volume. With harder datasets, at 750 eV and Γ alone, one of them had −0.6 GPa.", "lab_check": "Measured amorphous oxides with Sn, Si or Mg were compared with the nearest of our films, or with a mean of two. Films with W, Al, Hf or any other added cation weren't checked, nor were any masses, edges or permittivities. Four densities, of In–Si and In–Sn oxides, were 7.2% off in r²SCAN (root mean square), and their changes by 60% of the measured ones, which misses our bars of 5 and 50%. In–Si's three were 5 to 9% too high and In–Sn's 4% too low, but they were measured in different ways. With no bar set, ours were 16 and 21% denser than an ALD Sn–Zn oxide and SnO₂ from solution. The peaks of nine In–O, Sn–O and Zn–O bond lengths were 0.8% off (root mean square), within our bar of 2%. Against six measured gaps of oxides with Sn or Mg, HSE06's were 17 to 45% too narrow (31% on average), which misses our bar of 15%, r²SCAN's 63% and TASK's 36%, while DD-RSH-CAM's were on average 18% too wide. HISS's and DD-PBE0's were 12 and 15% off, either way (root mean squares). No method gave the changes from film to film better than guessing none, though the papers' ways of reading a gap differ by about as much as their films do. A measured gap is an extrapolated onset, which leaves out the tail states that set these.", "cell": 6, "structure_in_r²SCAN": {"cube's_side_Å": 12.7153, "positions_Å": ["In 9.759 0.212 6.346", "In 4.762 7.304 4.468", "In 4.790 8.485 7.395", "In 6.911 12.238 3.430", "In 11.137 7.220 4.934", "In 7.110 2.220 5.441", "In 0.734 9.172 3.308", "In 8.539 3.950 9.624", "In 7.351 1.220 8.822", "In 1.519 9.195 9.131", "In 9.627 1.063 2.890", "In 0.049 12.412 8.396", "In 7.427 8.815 4.483", "In 6.924 10.707 10.530", "In 5.915 11.691 6.865", "In 7.458 0.912 12.456", "In 3.751 4.290 5.245", "In 4.214 10.611 3.960", "In 1.487 2.657 9.832", "In 4.193 5.034 2.151", "In 4.796 11.573 0.411", "In 0.548 5.764 9.492", "In 1.177 11.803 11.685", "In 3.783 0.956 4.364", "In 7.273 4.815 3.406", "In 2.515 11.110 6.737", "In 3.637 12.389 9.673", "In 10.301 10.512 3.788", "In 1.353 5.994 2.920", "In 10.710 4.213 2.196", "In 6.284 7.938 0.350", "In 3.880 5.321 8.460", "In 9.889 0.151 10.691", "In 0.858 8.231 12.167", "In 1.336 2.694 2.750", "In 5.231 3.074 10.638", "In 2.968 1.532 0.132", "In 5.528 1.994 1.956", "In 4.024 9.179 11.060", "In 6.574 6.703 10.112", "In 3.434 5.500 11.921", "In 1.070 2.868 6.475", "In 7.618 4.494 0.183", "In 11.264 2.669 8.775", "In 8.551 10.613 1.017", "In 11.596 1.944 12.675", "In 11.547 11.203 0.913", "In 12.091 9.591 6.818", "In 6.736 5.635 6.911", "In 10.072 6.447 7.996", "In 0.307 12.414 4.477", "In 0.584 4.514 0.151", "In 3.279 8.158 1.474", "In 4.356 1.999 7.696", "In 1.593 6.906 6.390", "In 10.969 9.923 10.568", "W 10.572 6.202 11.621", "W 9.974 3.824 5.889", "W 8.541 10.093 7.667", "W 9.407 7.530 2.187", "O 0.467 7.732 10.171", "O 11.724 7.372 6.999", "O 10.834 12.495 4.570", "O 10.095 10.698 6.830", "O 4.825 11.185 10.887", "O 9.932 11.838 2.060", "O 6.009 4.031 1.710", "O 5.520 6.779 8.316", "O 12.217 2.297 10.634", "O 5.281 0.993 0.143", "O 1.060 7.917 1.616", "O 2.887 7.566 11.982", "O 2.025 9.969 11.163", "O 1.477 9.031 6.930", "O 11.156 2.114 2.083", "O 2.302 5.348 1.001", "O 11.234 4.168 0.068", "O 2.264 0.881 10.803", "O 5.166 1.198 9.607", "O 11.813 9.329 4.749", "O 5.555 2.259 4.051", "O 7.814 6.828 2.928", "O 5.420 12.262 4.926", "O 1.892 11.380 8.815", "O 0.567 7.157 4.476", "O 6.219 8.643 10.958", "O 1.577 4.648 10.978", "O 8.973 8.360 7.599", "O 9.062 2.327 6.513", "O 10.635 6.341 3.023", "O 11.133 5.807 9.867", "O 8.055 5.933 8.699", "O 4.032 12.478 7.577", "O 0.278 3.916 8.451", "O 3.904 3.370 12.255", "O 12.553 11.034 2.857", "O 12.357 9.908 12.235", "O 3.267 2.299 5.910", "O 11.731 12.059 10.231", "O 6.603 10.266 8.413", "O 5.009 4.346 6.929", "O 3.350 1.702 2.381", "O 7.552 1.006 1.946", "O 6.723 3.296 8.974", "O 2.550 11.970 4.710", "O 1.844 4.777 6.021", "O 0.372 11.536 6.410", "O 9.862 10.965 12.085", "O 7.070 6.279 12.062", "O 3.644 9.011 9.027", "O 10.121 7.851 11.141", "O 9.837 3.456 4.133", "O 9.978 4.246 7.984", "O 9.341 1.969 9.524", "O 8.150 12.269 7.577", "O 10.425 9.051 1.941", "O 4.871 5.308 10.407", "O 11.678 3.405 6.048", "O 7.739 12.698 10.492", "O 8.951 10.306 9.498", "O 8.042 8.611 1.170", "O 7.115 2.908 11.691", "O 4.674 9.403 0.470", "O 4.773 6.605 0.884", "O 6.961 11.357 12.673", "O 4.345 10.095 6.162", "O 12.252 6.447 12.329", "O 3.419 3.308 9.066", "O 8.308 0.699 4.560", "O 5.307 5.290 4.060", "O 5.551 8.976 3.559", "O 7.466 10.200 6.098", "O 6.480 7.434 5.817", "O 3.676 7.062 6.180", "O 9.442 8.380 4.168", "O 8.099 10.545 3.303", "O 0.875 1.706 4.509", "O 5.084 11.885 2.456", "O 1.095 2.500 0.658", "O 1.290 1.444 8.014", "O 2.789 12.169 0.316", "O 3.260 6.829 3.125", "O 8.637 4.192 1.939", "O 2.154 6.421 8.381", "O 11.221 0.887 7.657", "O 6.210 1.284 7.004", "O 9.594 1.189 12.448", "O 9.186 4.943 11.338", "O 12.555 0.083 0.175", "O 2.710 4.189 3.417", "O 7.664 4.295 5.466", "O 0.068 4.450 2.476", "O 9.699 6.529 0.684", "O 12.151 9.913 8.837", "O 9.882 5.709 5.875", "O 2.729 9.555 3.028"], "greatest_shear_stress_from_being_held_cubic_GPa": 0.8}, "network_in_r²SCAN": {"percent_of_atoms_by_their_number_of_bonds": {"In": {"5": 41, "6": 55, "7": 4}, "W": {"6": 100}, "O": {"2": 5, "3": 36, "4": 58}}, "bonds'_quartiles_Å": {"In–O": [2.114, 2.171, 2.237], "W–O": [1.844, 1.89, 2.034]}, "percent_of_linked_polyhedra_that_share": {"a corner": 69, "an edge": 30, "a face": 1}, "radius_of_a_cell's_widest_void_to_the_nuclei_Å": 2.4, "Bragg_strength": 0.19, "percent_of_crystal-like_atoms": 3, "mean_Bader_charges_e": {"In": 1.94, "W": 3.09, "O": -1.26}}, "edge_states_in_HSE06": {"highest_filled": {"atoms_that_it_is_spread_over": 7, "percent_on": {"In": 4, "W": 0, "O": 95}}, "lowest_empty": {"atoms_that_it_is_spread_over": 138, "percent_on": {"In": 46, "W": 1, "O": 53}}}, "warnings_on_these_values": ["permittivities: soft_polar_mode", "DD-PBE0's ε∞: coarse_field_mesh"], "values": {"gap, in eV": {"r²SCAN": 1.16, "TASK": 2.04, "HSE06": 2.12, "HISS": 3.06, "DD-PBE0": 2.72, "DD-RSH-CAM": 3.45}, "valence edge against a reference at the O atoms, in eV": {"r²SCAN": -10.21, "TASK": -10.73, "HSE06": -10.93, "HISS": -11.97, "DD-PBE0": -11.27, "DD-RSH-CAM": -12.01}, "conduction edge against a reference at the O atoms, in eV": {"r²SCAN": -9.05, "TASK": -8.69, "HSE06": -8.81, "HISS": -8.91, "DD-PBE0": -8.55, "DD-RSH-CAM": -8.56}, "electron's effective mass, in m₀": {"r²SCAN": 0.227, "TASK": 0.28, "HSE06": 0.246}, "optical permittivity ε∞": {"r²SCAN": 4.62, "DD-PBE0": 4.18}, "ions' part of the static permittivity": {"r²SCAN": 14.1}, "density, in g/cm³": {"r²SCAN": 7.03}, "mean In–O bond, in Å": {"r²SCAN": 2.188}, "mean W–O bond, in Å": {"r²SCAN": 1.961}, "mean number of bonds of In": {"r²SCAN": 5.62}, "mean number of bonds of W": {"r²SCAN": 6.0}, "mean number of bonds of O": {"r²SCAN": 3.53}}, "ageing_in_r²SCAN": {"trials": 665, "distinct_lower_forms_found,_summed_over_their_rounds": 1, "lower_forms_taken": 1, "each_cell's_fall_in_energy_eV": [0.22], "like_trials_afterwards_at_random_sites": 24, "falls_of_over_0.04_eV_in_those": []}, "note_on_the_runs": "A run of the ageing, or of its test, holds up to about 50 relaxations, of which only the longest gives the steps and atoms below. A figure in a warning there is one run's.", "run_times": ["anneals by molecular dynamics, and relaxations with a learned potential, and not DFT, 3 runs (156 atoms): 48 to 339 s each on one shared H100.", "r²SCAN relaxation of the atoms and the volume, in our DFT code, 2 runs (156 atoms): 57 to 61 s each on 16 vCPUs (AMD EPYC).", "rough r²SCAN relaxations that age the cell, in our DFT code, 222 runs (155 to 157 atoms): 213 to 1,594 s each on 8 vCPUs (AMD EPYC, Intel Xeon).", "r²SCAN relaxations of the ageing's lower forms, in our DFT code (156 atoms): 48 s on 16 vCPUs (AMD EPYC).", "permittivities by perturbation theory, in r²SCAN and then DD-PBE0, in our DFT code (156 atoms): 79 s on one H100.", "single points in r²SCAN, TASK, HSE06, HISS, DD-PBE0, DD-RSH-CAM, with the search for lower states, in our DFT code (156 atoms): 197 s on one H100.", "effective masses by perturbation theory, in r²SCAN, TASK and HSE06, in our DFT code (156 atoms): 26 s on one H100.", "r²SCAN relaxations that test the cell's ageing, in our DFT code (156 atoms): 2,527 s on 16 vCPUs (Intel Xeon)."]}